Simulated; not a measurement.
{"subject": "Diffusion of N along the coincidence interface of Mo(110) with two sheets of graphene", "series": ["Solutes and the host's own atoms diffusing along the coincidence interface of Mo(110) with two sheets of graphene, in which the moving element changes", "Diffusion of N along interfaces of Mo (bcc), in which the liner or cap changes"], "method": "Plane-wave PAW r²SCAN+rVV10 in our DFT code, at a cutoff of 510 eV, with no spin–orbit coupling, zero-point energy, tunnelling or entropy. The periodic cell has 184 sites and one defect, 10.4 Å from its images. Its size is fixed, as are the atoms at its second interface, 13.3 Å away through the Mo and 5.9 Å on the other side. The sheets were kept from sliding as a whole. The perfect crystal's cell has 128 sites, and meshes that are about as dense. A learned potential proposed the defect's forms and the hops between them, some of several atoms at once, from 4.5 Å into the Mo, where heights are negative, to 1.0 Å beyond the interface. The guest wasn't tried on the sites of the C or inside that, where it may lie lower. An optimiser of ours then relaxed on r²SCAN+rVV10's forces the forms that might be lowest, and the forms and saddles of the lowest routes, aiming at 0.03 eV/Å, on 4 k-points and with a Gaussian smearing of 0.25 eV. Those runs had no spin. Hops in which atoms pass from site to site in a ring round the cell were left out. Each relaxed hop was traced from end to end, in steps that move no atom by more than about 1 Å, so a short one may have no points but its ends and its top. No frequencies were calculated. Each energy is a single point on 28 k-points, with a search for lower electronic states, extrapolated from a smearing of 0.15 eV. There the program solves a few k-points and interpolates to the rest, and the search's trials take a coarser mesh. The other methods are such single points on r²SCAN+rVV10's deciding structures, on 28 k-points, scaled to their own volume of Mo: rev-vdW-DF2 (480 eV, lengths × 1.0015) and RPBE+D4 (480 eV, lengths × 0.9959). Lengths, charges and moments are r²SCAN+rVV10's. A route is a chain of hops that carries N on without end, at least partly along the named direction, and its migration barrier is its highest point over that defect's lowest form. Each activation energy counts from the lowest state in its own cell, so where the interface binds the mover it can have a higher one than the crystal and still carry more. An activation energy adds the cost of forming that defect from the lowest state of N in the same cell, with the host's atoms taken from or given to the perfect crystal. N was made to travel only as an interstitial.", "known_errors": "In random cases without a gap, a second search, twice as hard and on another potential, changed the easiest direction's value by 0.03 eV on average (2% of the mean value), and by over 0.1 eV in 4 of 32, and the other direction's by 0.02 eV on average (1% of the mean value), and by over 0.1 eV in 3 of 32. In tests, mostly of metals' grain boundaries, a new search in a cell of about twice the area changed the easiest direction's value by 0.15 eV on average (8% of the mean value), and by over 0.1 eV in 7 of 12, and the other direction's by 0.13 eV on average (6% of the mean value), and by over 0.1 eV in 3 of 11. One ordered boundary or interface at 0 K isn't a real one, which is more disordered and has many routes.", "lab_check": "This sort missed its lab check, of activation energies along wires' interfaces. Differences between liners or caps were off by 0.39 eV, or 128% of their measured size. Real liners and caps are often amorphous, and ours are crystals.", "clean_interface": {"method": "r²SCAN+rVV10", "surface_cells_of_wire_and_partner": [16, 22], "angle_between_their_shortest_lattice_vectors_deg": 6.2, "wire_strain_percent": 0, "partner_principal_strains_percent": [-0.1, -2.6], "wire_thickness_A": 13.3, "partner_thickness_A": 5.9, "wire_atoms_in_a_full_layer": 16, "wire_atoms_added_at_the_interface": 0, "wires_outer_layers": [{"atoms": 16, "spacing_from_the_partners_first_layer_A": 2.43}], "pairs_across_the_interface": {"Mo-C": {"shortest_A": 2.25, "within_2.76_A": {"pairs_per_nm2": 33.1, "mean_A": 2.51}}}, "work_of_separation_J_m2": 0.99, "work_of_parting_one_layer_within_the_wire_J_m2": 6.68, "found_by": "learned potentials' searches over translations and the number of the wire's atoms, with the lowest forms relaxed in r²SCAN+rVV10. The orientation and termination were chosen, and the interface was kept sharp."}, "doubts": ["Some of these results are doubtful; see the notes after them."], "in_the_perfect_crystal": [{"defect": "N on a site", "searched": {"PET-MAD": {"starts": 5, "forms": 1}, "r²SCAN+rVV10": {"forms": 1}}, "forms": [{"form": "A", "N": {"neighbours_A": {"Mo": [2.03, 2.11, 2.12, 2.12, 2.12]}, "next_atom_beyond_those_A": 3.44, "Voronoi_volume_A3": 12.7, "from_the_nearest_Mo_site_A": 1.36, "Bader_charge_e": -1.41}, "over_the_lowest_form_eV": {"r²SCAN+rVV10": 0.0}}], "lowest_form_over_the_lowest_state_of_N_here_eV": {"r²SCAN+rVV10": 1.13, "rev-vdW-DF2": 0.91, "RPBE+D4": 1.22}}, {"defect": "N as an interstitial", "searched": {"PET-MAD": {"starts": 18, "forms": 1, "paths": 9}, "r²SCAN+rVV10": {"forms": 1, "paths": 1}}, "forms": [{"form": "A", "N": {"neighbours_A": {"Mo": [1.92, 1.92, 2.18, 2.18, 2.18, 2.18]}, "next_atom_beyond_those_A": 3.53, "Voronoi_volume_A3": 9.2, "Bader_charge_e": -1.54}, "over_the_lowest_form_eV": {"r²SCAN+rVV10": 0.0}}], "lowest_form_over_the_lowest_state_of_N_here_eV": {"r²SCAN+rVV10": 0.0, "rev-vdW-DF2": 0.0, "RPBE+D4": 0.0}, "main_hops": [{"hop": 1, "between_forms": ["A", "A"], "atoms_that_move_A": [["N", 1.57]], "N_at_the_top": {"neighbours_A": {"Mo": [1.94, 1.94, 1.95, 1.95]}, "next_atom_beyond_those_A": 2.86, "Voronoi_volume_A3": 9.9, "Bader_charge_e": -1.44}, "top_over_its_two_ends_eV": {"r²SCAN+rVV10": [0.82, 0.82]}, "top_over_the_lowest_form_eV": {"r²SCAN+rVV10": 0.82}}], "lowest_route_in_any_direction": {"hops_in_a_repeat": 2, "repeat_A": 3.14, "highest_hop": 1, "migration_barrier_eV": {"r²SCAN+rVV10": 0.82, "rev-vdW-DF2": 0.74, "RPBE+D4": 0.75}}}], "at_the_interface": [{"defect": "N on a site", "searched": {"PET-MAD": {"starts": 48, "forms": 32}, "r²SCAN+rVV10": {"forms": 5}}, "forms": [{"form": "A", "N": {"height_A": -2.06, "neighbours_A": {"Mo": [2.04, 2.1, 2.11, 2.12, 2.13]}, "next_atom_beyond_those_A": 3.0, "Voronoi_volume_A3": 11.9, "from_the_nearest_Mo_site_A": 1.27, "Bader_charge_e": -1.41}, "host_atoms_well_off_their_sites": 4, "over_the_lowest_form_eV": {"r²SCAN+rVV10": 0.0}}], "lowest_form_over_the_lowest_state_of_N_here_eV": {"r²SCAN+rVV10": 0.5, "rev-vdW-DF2": 0.48}}, {"defect": "N as an interstitial", "searched": {"PET-MAD": {"starts": 224, "forms": 88, "paths": 862}, "r²SCAN+rVV10": {"forms": 14, "paths": 8, "further_tops_looked_at": 21}}, "forms": [{"form": "A", "N": {"height_A": -1.22, "neighbours_A": {"Mo": [1.98, 2.02, 2.09, 2.09, 2.14]}, "next_atom_beyond_those_A": 2.92, "Voronoi_volume_A3": 10.4, "Bader_charge_e": -1.45}, "atoms_between_sites": ["Mo", "N"], "host_atoms_well_off_their_sites": 1, "over_the_lowest_form_eV": {"r²SCAN+rVV10": 0.0}}, {"form": "B", "N": {"height_A": -1.05, "neighbours_A": {"Mo": [1.95, 1.96, 2.16, 2.2, 2.21]}, "next_atom_beyond_those_A": 2.93, "Voronoi_volume_A3": 10.5, "Bader_charge_e": -1.45}, "over_the_lowest_form_eV": {"r²SCAN+rVV10": 0.14}}, {"form": "C", "N": {"height_A": -1.14, "neighbours_A": {"Mo": [1.94, 1.95, 2.15, 2.16, 2.22]}, "next_atom_beyond_those_A": 2.79, "Voronoi_volume_A3": 10.2, "Bader_charge_e": -1.45}, "over_the_lowest_form_eV": {"r²SCAN+rVV10": 0.26}}, {"form": "D", "N": {"height_A": -2.07, "neighbours_A": {"Mo": [2.01, 2.05, 2.13, 2.13, 2.15, 2.18]}, "next_atom_beyond_those_A": 3.42, "Voronoi_volume_A3": 9.5, "Bader_charge_e": -1.52}, "atoms_between_sites": ["Mo", "N"], "host_atoms_well_off_their_sites": 1, "over_the_lowest_form_eV": {"r²SCAN+rVV10": 0.29}}, {"form": "E", "N": {"height_A": -1.09, "neighbours_A": {"Mo": [1.96, 1.97, 2.15, 2.17, 2.18]}, "next_atom_beyond_those_A": 2.8, "Voronoi_volume_A3": 10.3, "Bader_charge_e": -1.45}, "over_the_lowest_form_eV": {"r²SCAN+rVV10": 0.37}}, {"form": "F", "N": {"height_A": -2.14, "neighbours_A": {"Mo": [1.96, 2.01, 2.1, 2.13, 2.16, 2.19]}, "next_atom_beyond_those_A": 3.42, "Voronoi_volume_A3": 9.1, "Bader_charge_e": -1.53}, "over_the_lowest_form_eV": {"r²SCAN+rVV10": 0.92}}, {"form": "G", "N": {"height_A": -2.19, "neighbours_A": {"Mo": [1.92, 1.98, 2.14, 2.15, 2.16, 2.19]}, "next_atom_beyond_those_A": 3.46, "Voronoi_volume_A3": 9.1, "Bader_charge_e": -1.53}, "over_the_lowest_form_eV": {"r²SCAN+rVV10": 1.39}}], "lowest_form_over_the_lowest_state_of_N_here_eV": {"r²SCAN+rVV10": 0.0, "rev-vdW-DF2": 0.0}, "main_hops": [{"hop": 1, "between_forms": ["B", "C"], "atoms_that_move_A": [["N", 2.66]], "N_at_the_top": {"height_A": -0.31, "neighbours_A": {"Mo": [1.83, 1.85]}, "next_atom_beyond_those_A": 2.35, "Voronoi_volume_A3": 11.7, "Bader_charge_e": -1.18}, "top_over_its_two_ends_eV": {"r²SCAN+rVV10": [1.4, 1.28]}, "top_over_the_lowest_form_eV": {"r²SCAN+rVV10": 1.54}}, {"hop": 2, "between_forms": ["D", "C"], "atoms_that_move_A": [["N", 1.96], ["Mo", 0.83]], "N_at_the_top": {"height_A": -1.71, "neighbours_A": {"Mo": [1.94, 1.97, 1.98, 2.02]}, "next_atom_beyond_those_A": 2.62, "Voronoi_volume_A3": 10.4, "Bader_charge_e": -1.44}, "top_over_its_two_ends_eV": {"r²SCAN+rVV10": [1.46, 1.48]}, "top_over_the_lowest_form_eV": {"r²SCAN+rVV10": 1.75}}, {"hop": 3, "between_forms": ["E", "F"], "atoms_that_move_A": [["N", 2.23]], "N_at_the_top": {"height_A": -2.02, "neighbours_A": {"Mo": [1.93, 1.95, 2.0, 2.03]}, "next_atom_beyond_those_A": 2.7, "Voronoi_volume_A3": 10.2, "Bader_charge_e": -1.42}, "top_over_its_two_ends_eV": {"r²SCAN+rVV10": [1.41, 0.86]}, "top_over_the_lowest_form_eV": {"r²SCAN+rVV10": 1.78}}, {"hop": 4, "between_forms": ["F", "G"], "atoms_that_move_A": [["N", 1.5]], "N_at_the_top": {"height_A": -2.1, "neighbours_A": {"Mo": [1.93, 1.97, 1.98, 2.02]}, "next_atom_beyond_those_A": 2.62, "Voronoi_volume_A3": 10.1, "Bader_charge_e": -1.43}, "top_over_its_two_ends_eV": {"r²SCAN+rVV10": [0.95, 0.49]}, "top_over_the_lowest_form_eV": {"r²SCAN+rVV10": 1.87}}], "lowest_route_along_[-111]": {"hops_in_a_repeat": 6, "repeat_A": {"[-111]": 1.82, "[1-12]": 10.27}, "highest_hop": 4, "migration_barrier_eV": {"r²SCAN+rVV10": 1.87, "rev-vdW-DF2": 1.73}}, "lowest_route_along_[1-12]": {"hops_in_a_repeat": 6, "repeat_A": {"[-111]": 1.82, "[1-12]": 10.27}, "highest_hop": 4, "migration_barrier_eV": {"r²SCAN+rVV10": 1.87, "rev-vdW-DF2": 1.73}}}], "result": {"in the perfect crystal": {"carried_in_r²SCAN+rVV10_by": "N as an interstitial", "activation_energy_eV": {"r²SCAN+rVV10": 0.82, "rev-vdW-DF2": 0.74, "RPBE+D4": 0.75}}, "along [-111]": {"carried_in_r²SCAN+rVV10_by": "N as an interstitial", "activation_energy_eV": {"r²SCAN+rVV10": 1.87, "rev-vdW-DF2": 1.73}}, "along [1-12]": {"carried_in_r²SCAN+rVV10_by": "N as an interstitial", "activation_energy_eV": {"r²SCAN+rVV10": 1.87, "rev-vdW-DF2": 1.73}}, "segregation_energy_eV_negative_if_bound": {"r²SCAN+rVV10": -1.73, "rev-vdW-DF2": -1.61}, "easiest_top_over_the_lowest_state_in_the_perfect_crystal_eV": {"r²SCAN+rVV10": 0.15, "rev-vdW-DF2": 0.11}, "easiest_direction_less_the_perfect_crystal_eV": {"r²SCAN+rVV10": 1.06, "rev-vdW-DF2": 0.99}, "agreement": "The methods agree on the sign. In r²SCAN+rVV10 and rev-vdW-DF2 the activation energy is higher along the interface. They span 0.07 eV, or 7% of the largest.", "with_the_segregation_energy_counted": {"about": "That difference plus the segregation energy is the change in the activation energy of the flux of N, while it's dilute and in equilibrium with the perfect crystal. A strongly bound one soon fills its sites, and then gains less.", "easiest_direction_less_the_perfect_crystal_eV": {"r²SCAN+rVV10": -0.67, "rev-vdW-DF2": -0.63}, "agreement": "The methods agree on the sign. In r²SCAN+rVV10 and rev-vdW-DF2 that flux has a lower activation energy along the interface. They span 0.04 eV, or 6% of the largest."}, "second_code": "On the same structures and the relaxations' k-points, r²SCAN+rVV10 gives the easiest route a migration barrier of 1.88 eV in our DFT code and 1.89 eV in VASP, 0% apart.", "log10_rates": {"about": "The common logarithm of (kT/h) exp(−E/kT), per second, with that activation energy as E. The prefactor is assumed, and entropies and correlation are left out, so it may be off by a few powers of ten.", "at_100_C": {"easiest direction": {"r²SCAN+rVV10": -12.4, "rev-vdW-DF2": -10.5, "spread": 1.9}, "perfect crystal": {"r²SCAN+rVV10": 1.8, "rev-vdW-DF2": 2.9, "RPBE+D4": 2.8, "spread": 1.1}}, "at_400_C": {"easiest direction": {"r²SCAN+rVV10": -0.9, "rev-vdW-DF2": 0.2, "spread": 1.1}, "perfect crystal": {"r²SCAN+rVV10": 7.0, "rev-vdW-DF2": 7.6, "RPBE+D4": 7.5, "spread": 0.6}}}}, "structures": {"of": "N as an interstitial, at the interface, relaxed in r²SCAN+rVV10", "cell_A": [[1.8149, 10.2666, 0.0], [-9.9819, 5.1333, 0.0], [1.5356, -0.8638, 19.158]], "interface_at_z_A": 9.58, "symbols": "Mo Mo Mo Mo Mo Mo Mo Mo Mo Mo Mo Mo Mo Mo Mo Mo C C C C C C C C C C C C C C C C C C C C C C C C C C C C C C C C C C C C C C C C C C C C Mo Mo Mo Mo Mo Mo Mo Mo Mo Mo Mo Mo Mo Mo Mo Mo Mo Mo Mo Mo Mo Mo Mo Mo Mo Mo Mo Mo Mo Mo Mo Mo Mo Mo Mo Mo Mo Mo Mo Mo Mo Mo Mo Mo Mo Mo Mo Mo Mo Mo Mo Mo Mo Mo Mo Mo Mo Mo Mo Mo Mo Mo Mo Mo Mo Mo Mo Mo Mo Mo Mo Mo Mo Mo Mo Mo Mo Mo Mo Mo C C C C C C C C C C C C C C C C C C C C C C C C C C C C C C C C C C C C C C C C C C C C N", "lowest_form_A": [[-5.23, 4.49, 16.46], [-6.16, 7.08, 16.45], [-1.6, 1.9, 16.57], [-2.49, 4.47, 16.54], [-3.43, 7.04, 16.46], [-4.33, 9.64, 16.54], [-5.24, 12.2, 16.53], [-7.96, 4.52, 16.47], [1.08, 1.96, 16.54], [0.21, 4.52, 16.55], [-0.71, 7.07, 16.53], [-1.64, 9.65, 16.5], [-2.53, 12.22, 16.48], [-7.04, 9.61, 16.46], [2.04, 7.05, 16.48], [1.11, 9.61, 16.55], [-6.44, 11.73, 13.68], [-5.47, 10.73, 13.52], [-4.09, 11.02, 13.56], [-3.12, 10.02, 13.72], [-1.77, 10.31, 14.09], [-0.78, 9.33, 14.22], [0.62, 9.62, 14.3], [1.61, 8.63, 14.22], [-5.86, 9.4, 13.68], [-4.89, 8.4, 13.66], [-3.52, 8.69, 13.7], [-2.56, 7.7, 13.98], [-1.18, 7.99, 14.18], [-0.19, 7.0, 14.26], [1.21, 7.29, 14.19], [2.19, 6.3, 14.02], [-7.6, 7.77, 14.23], [-6.64, 6.76, 14.11], [-5.28, 7.09, 13.94], [-4.32, 6.07, 14.05], [-2.96, 6.37, 14.09], [-1.99, 5.36, 14.28], [-0.59, 5.66, 14.36], [0.4, 4.66, 14.29], [1.79, 4.97, 14.17], [-7.2, 9.11, 14.05], [-7.05, 5.42, 14.1], [-6.09, 4.4, 14.0], [-4.73, 4.73, 14.13], [-3.77, 3.72, 14.28], [-2.39, 4.03, 14.28], [-1.4, 3.03, 14.4], [0.0, 3.32, 14.39], [1.0, 2.32, 14.28], [-4.66, 13.35, 13.74], [-3.7, 12.34, 13.77], [-4.17, 2.38, 14.13], [-1.37, 11.65, 14.26], [-1.8, 1.7, 14.33], [-0.8, 0.7, 14.41], [0.6, 0.99, 14.32], [-8.41, 5.11, 14.13], [-6.99, 14.05, 14.03], [-6.04, 13.06, 13.74], [-6.17, 3.21, 18.65], [-7.06, 5.77, 18.64], [-0.73, 10.9, 18.69], [-3.45, 3.21, 18.68], [-4.34, 5.78, 18.64], [-5.23, 8.35, 18.64], [-6.15, 10.93, 18.66], [2.92, 8.35, 18.67], [0.2, 0.64, 18.71], [-0.71, 3.21, 18.72], [-1.62, 5.78, 18.7], [-2.52, 8.33, 18.67], [-3.44, 10.9, 18.66], [2.04, 3.22, 18.68], [1.13, 5.79, 18.68], [0.2, 8.34, 18.68], [-6.79, 13.06, 1.74], [-9.51, 5.35, 1.74], [-3.15, 10.48, 1.75], [-4.07, 13.05, 1.74], [-6.8, 5.36, 1.73], [-7.7, 7.92, 1.74], [-8.6, 10.49, 1.74], [0.47, 7.93, 1.75], [-0.43, 10.49, 1.76], [-3.16, 2.79, 1.75], [-4.08, 5.36, 1.74], [-4.98, 7.93, 1.74], [-5.88, 10.49, 1.73], [-0.43, 2.79, 1.74], [-1.33, 5.35, 1.76], [-2.25, 7.92, 1.74], [-7.72, 11.77, 3.97], [1.36, 9.21, 3.98], [-4.08, 9.19, 3.96], [-4.98, 11.77, 3.95], [-7.71, 4.07, 3.96], [-8.61, 6.64, 3.96], [0.45, 4.06, 3.99], [-0.44, 6.63, 3.97], [-1.34, 9.2, 3.98], [-2.25, 11.76, 3.98], [-4.98, 4.07, 3.96], [-5.9, 6.64, 3.95], [-6.81, 9.21, 3.96], [-1.34, 1.5, 3.99], [-2.25, 4.06, 3.97], [-3.16, 6.62, 3.96], [1.35, 5.36, 6.21], [0.45, 7.9, 6.22], [-5.0, 7.91, 6.15], [-5.91, 10.49, 6.16], [-6.8, 13.06, 6.18], [0.47, 0.23, 6.19], [-0.45, 2.77, 6.25], [-1.37, 5.34, 6.24], [-2.28, 7.88, 6.18], [-3.17, 10.48, 6.16], [-4.06, 13.05, 6.17], [-6.8, 5.35, 6.17], [-7.73, 7.92, 6.18], [-0.44, 10.48, 6.27], [-3.14, 2.8, 6.19], [-4.09, 5.35, 6.17], [0.48, 4.11, 8.41], [-0.41, 6.61, 8.44], [-5.92, 6.63, 8.32], [-6.81, 9.18, 8.32], [-7.7, 11.8, 8.39], [1.34, 9.3, 8.25], [-1.17, 1.78, 9.22], [-2.3, 4.05, 8.37], [-3.27, 6.58, 8.39], [-4.14, 9.24, 8.34], [-4.98, 11.81, 8.3], [-7.71, 4.11, 8.35], [-8.62, 6.66, 8.4], [-1.56, 8.95, 8.38], [-2.15, 11.68, 8.29], [-4.97, 4.01, 8.32], [-7.1, 12.68, 10.67], [-7.48, 11.34, 10.66], [-4.7, 11.97, 10.51], [-5.1, 10.63, 10.42], [-2.32, 11.28, 10.65], [-2.71, 9.93, 10.55], [-0.02, 10.56, 11.26], [-0.4, 9.24, 11.13], [-6.5, 10.34, 10.48], [-6.89, 9.01, 10.58], [-4.11, 9.62, 10.56], [-4.5, 8.3, 10.53], [-1.74, 8.94, 10.77], [-2.14, 7.6, 10.73], [0.57, 8.24, 11.1], [0.17, 6.92, 10.93], [-8.28, 8.7, 10.7], [1.32, 2.22, 10.85], [-5.9, 8.0, 10.47], [-6.3, 6.66, 10.58], [-3.52, 7.29, 10.66], [-3.91, 5.97, 10.69], [-1.19, 6.59, 10.94], [-1.59, 5.27, 11.13], [1.13, 5.9, 10.75], [0.73, 4.56, 10.86], [-7.69, 6.37, 10.7], [-8.1, 5.03, 10.73], [-5.31, 5.67, 10.58], [-5.72, 4.33, 10.6], [-2.95, 4.96, 10.94], [-3.36, 3.64, 10.92], [-0.62, 4.28, 11.16], [-1.01, 2.94, 11.27], [-7.12, 4.04, 10.59], [-5.7, 12.97, 10.5], [-4.73, 3.35, 10.66], [-3.31, 12.27, 10.53], [-2.4, 2.64, 11.16], [-0.98, 11.57, 11.06], [-0.03, 1.93, 11.2], [-0.44, 0.59, 11.24], [2.34, 9.86, 11.03], [1.93, 8.54, 10.98], [-2.15, 0.29, 8.36]], "top_of_the_easiest_route_A": [[-5.23, 4.49, 16.46], [-6.16, 7.08, 16.45], [-1.6, 1.9, 16.57], [-2.49, 4.47, 16.54], [-3.43, 7.04, 16.46], [-4.33, 9.64, 16.54], [-5.24, 12.2, 16.53], [-7.96, 4.52, 16.47], [1.08, 1.96, 16.54], [0.21, 4.52, 16.55], [-0.71, 7.07, 16.53], [-1.64, 9.65, 16.5], [-2.53, 12.22, 16.48], [-7.04, 9.61, 16.46], [2.04, 7.05, 16.48], [1.11, 9.61, 16.55], [-6.44, 11.73, 13.68], [-5.47, 10.73, 13.52], [-4.09, 11.02, 13.56], [-3.12, 10.02, 13.72], [-1.77, 10.31, 14.09], [-0.78, 9.33, 14.22], [0.62, 9.62, 14.3], [1.61, 8.63, 14.22], [-5.86, 9.4, 13.68], [-4.89, 8.4, 13.66], [-3.52, 8.69, 13.7], [-2.56, 7.7, 13.98], [-1.18, 7.99, 14.18], [-0.19, 7.0, 14.26], [1.21, 7.29, 14.19], [2.19, 6.3, 14.02], [-7.6, 7.77, 14.23], [-6.64, 6.76, 14.11], [-5.28, 7.09, 13.94], [-4.32, 6.07, 14.05], [-2.96, 6.37, 14.09], [-1.99, 5.36, 14.28], [-0.59, 5.66, 14.36], [0.4, 4.66, 14.29], [1.79, 4.97, 14.17], [-7.2, 9.11, 14.05], [-7.05, 5.42, 14.1], [-6.09, 4.4, 14.0], [-4.73, 4.73, 14.13], [-3.77, 3.72, 14.28], [-2.39, 4.03, 14.28], [-1.4, 3.03, 14.4], [0.0, 3.32, 14.39], [1.0, 2.32, 14.28], [-4.66, 13.35, 13.74], [-3.7, 12.34, 13.77], [-4.17, 2.38, 14.13], [-1.37, 11.65, 14.26], [-1.8, 1.7, 14.33], [-0.8, 0.7, 14.41], [0.6, 0.99, 14.32], [-8.41, 5.11, 14.13], [-6.99, 14.05, 14.03], [-6.04, 13.06, 13.74], [-6.17, 3.22, 18.64], [-7.06, 5.78, 18.64], [-0.74, 10.91, 18.69], [-3.46, 3.22, 18.68], [-4.34, 5.8, 18.64], [-5.23, 8.36, 18.64], [-6.16, 10.94, 18.65], [2.91, 8.36, 18.67], [0.2, 0.66, 18.7], [-0.71, 3.23, 18.72], [-1.62, 5.79, 18.7], [-2.53, 8.35, 18.67], [-3.45, 10.91, 18.66], [2.04, 3.23, 18.67], [1.12, 5.8, 18.67], [0.19, 8.35, 18.68], [-6.8, 13.08, 1.73], [-9.51, 5.38, 1.72], [-3.18, 10.51, 1.73], [-4.08, 13.08, 1.74], [-6.8, 5.39, 1.72], [-7.7, 7.94, 1.73], [-8.61, 10.51, 1.73], [0.46, 7.95, 1.74], [-0.45, 10.52, 1.74], [-3.17, 2.82, 1.74], [-4.08, 5.39, 1.74], [-4.98, 7.95, 1.73], [-5.9, 10.51, 1.73], [-0.44, 2.81, 1.73], [-1.35, 5.38, 1.74], [-2.26, 7.94, 1.74], [-7.72, 11.81, 3.96], [1.36, 9.26, 3.93], [-4.09, 9.24, 3.96], [-4.99, 11.8, 3.96], [-7.72, 4.09, 3.96], [-8.63, 6.67, 3.95], [0.45, 4.1, 3.95], [-0.46, 6.66, 3.96], [-1.39, 9.25, 3.94], [-2.28, 11.81, 3.96], [-5.0, 4.11, 3.96], [-5.91, 6.66, 3.95], [-6.81, 9.23, 3.95], [-1.36, 1.54, 3.96], [-2.27, 4.11, 3.97], [-3.18, 6.67, 3.97], [1.39, 5.33, 6.15], [0.35, 8.06, 6.09], [-5.02, 7.96, 6.15], [-5.91, 10.53, 6.17], [-6.8, 13.09, 6.16], [0.44, 0.24, 6.18], [-0.47, 2.83, 6.2], [-1.39, 5.4, 6.25], [-2.29, 7.96, 6.22], [-3.17, 10.54, 6.18], [-4.08, 13.1, 6.17], [-6.83, 5.38, 6.18], [-7.74, 7.92, 6.17], [-0.48, 10.58, 6.18], [-3.18, 2.86, 6.19], [-4.1, 5.4, 6.18], [0.44, 4.1, 8.4], [-0.6, 6.85, 8.68], [-5.96, 6.65, 8.31], [-6.82, 9.19, 8.33], [-7.54, 11.72, 8.7], [1.35, 9.26, 8.27], [-1.38, 1.52, 8.31], [-2.26, 4.14, 8.37], [-3.26, 6.69, 8.37], [-4.14, 9.27, 8.34], [-4.98, 11.84, 8.34], [-7.74, 4.13, 8.34], [-8.67, 6.7, 8.38], [-1.4, 9.22, 8.43], [-2.24, 11.81, 8.37], [-4.99, 4.09, 8.34], [-7.08, 12.68, 10.8], [-7.45, 11.33, 10.86], [-4.69, 11.97, 10.57], [-5.08, 10.63, 10.48], [-2.3, 11.29, 10.74], [-2.7, 9.94, 10.6], [0.0, 10.58, 11.3], [-0.38, 9.26, 11.14], [-6.49, 10.34, 10.56], [-6.89, 9.0, 10.58], [-4.09, 9.63, 10.57], [-4.49, 8.3, 10.52], [-1.72, 8.95, 10.79], [-2.13, 7.6, 10.74], [0.58, 8.25, 11.17], [0.19, 6.92, 10.98], [-8.28, 8.69, 10.7], [1.3, 2.22, 10.84], [-5.89, 8.01, 10.47], [-6.3, 6.67, 10.56], [-3.51, 7.29, 10.67], [-3.91, 5.97, 10.73], [-1.18, 6.59, 10.93], [-1.58, 5.26, 11.1], [1.15, 5.9, 10.85], [0.74, 4.56, 10.86], [-7.7, 6.37, 10.69], [-8.1, 5.03, 10.78], [-5.3, 5.67, 10.58], [-5.7, 4.33, 10.61], [-2.95, 4.96, 11.01], [-3.35, 3.64, 11.04], [-0.62, 4.25, 11.13], [-1.01, 2.93, 11.31], [-7.11, 4.04, 10.62], [-5.69, 12.96, 10.59], [-4.71, 3.35, 10.73], [-3.29, 12.27, 10.62], [-2.39, 2.64, 11.26], [-0.96, 11.58, 11.14], [-0.04, 1.93, 11.21], [-0.44, 0.61, 11.31], [2.35, 9.87, 11.11], [1.95, 8.55, 11.1], [0.97, 6.8, 7.48]]}, "notes_on_the_results": {"doubts": ["For N on a site, at the interface: in RPBE+D4, the program warns that its dispersion energy in the cell without the defect may not compare with other structures'.", "For N on a site, at the interface: in RPBE+D4, the program warns that its dispersion energy at its lowest form may not compare with other structures'.", "For N as an interstitial, at the interface: its lowest form also has Mo of the clean cell over 0.7 Å from any site, as when the guest pushes an atom aside or takes its place, or the other material flexes. Its routes don't pass that form, so its barriers assume equilibrium between the forms, and leaving it may take more.", "For N as an interstitial, at the interface: in RPBE+D4, the program warns that its dispersion energy in the cell without the defect may not compare with other structures'.", "For N as an interstitial, at the interface: in RPBE+D4, the program warns that its dispersion energy at its lowest form may not compare with other structures'.", "For N as an interstitial, at the interface: in RPBE+D4, the point that the search took for its top along [-111] lies under its lowest form or another point of that route, so no barrier is given, nor any value that this route might decide.", "For N as an interstitial, at the interface: in RPBE+D4, the program warns that its dispersion energy at its highest point along [-111] may not compare with other structures'.", "For N as an interstitial, at the interface: in RPBE+D4, the point that the search took for its top along [1-12] lies under its lowest form or another point of that route, so no barrier is given, nor any value that this route might decide.", "For N as an interstitial, at the interface: in RPBE+D4, the program warns that its dispersion energy at its highest point along [1-12] may not compare with other structures'.", "In RPBE+D4, no value that counts from the lowest state at the interface is given. Another form or spin state lies over 0.05 eV below r²SCAN+rVV10's lowest there, in that method."]}, "run_times": ["r²SCAN+rVV10 stresses of the perfect crystal, for its lattice, in our DFT code (1 atoms): 11 s on 16 vCPUs (AMD EPYC).", "search for forms and paths on the learned potential PET-MAD, 18 runs (128 to 185 atoms): 2 to 2,862 s each on 8 vCPUs (AMD EPYC, Intel Xeon).", "search for forms and paths on the learned potential PET-MAD (185 atoms): 4,291 s on 16 vCPUs (Intel Xeon).", "force constants on the learned potential PET-MAD, from which DFT's optimiser starts, 11 runs (184 to 185 atoms): 46 to 264 s each on 8 vCPUs (AMD EPYC, Intel Xeon).", "r²SCAN+rVV10 relaxations of forms, paths and saddles in our DFT code, 17 runs (184 to 185 atoms): 11 to 229 s each on one H100.", "r²SCAN+rVV10 single point, with a search for lower electronic states, in our DFT code, 13 runs (184 to 185 atoms): 37 to 54 s each on one H100.", "rev-vdW-DF2 stresses of the perfect crystal, for its lattice, in our DFT code (1 atoms): 12 s on 16 vCPUs (AMD EPYC).", "rev-vdW-DF2 single point, with a search for lower electronic states, in our DFT code, 8 runs (128 to 185 atoms): 15 to 27 s each on one H100.", "RPBE+D4 stresses of the perfect crystal, for its lattice, in our DFT code (1 atoms): 9 s on 16 vCPUs (AMD EPYC).", "RPBE+D4 single point, with a search for lower electronic states, in our DFT code, 8 runs (128 to 185 atoms): 24 to 34 s each on one H100.", "r²SCAN+rVV10 relaxations of forms, paths and saddles in our DFT code, 3 runs (128 to 129 atoms): 538 to 879 s each on 8 vCPUs (AMD EPYC 9755, Intel Xeon).", "r²SCAN+rVV10 single point, with a search for lower electronic states, in our DFT code, 4 runs (128 to 129 atoms): 382 to 712 s each on 16 vCPUs (AMD EPYC, AMD EPYC 9755, Intel Xeon 6975P-C)."]}